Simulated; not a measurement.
{"formula": "IrAgZn4", "space_group": "C2/m", "property": "Bader charges", "method": {"name": "r²SCAN, with Bader's analysis of the density", "program": "our DFT code", "known_error": "In our tests on over 100 crystals, our DFT code's and VASP's mean charges of an element differed by 0.01 e in the median, and by about 0.3 e at most, in perchlorates, where our DFT code's match a calculation with all the electrons."}, "notes": ["A Bader charge is not an oxidation state: in a salt it's usually smaller, and in an alloy it also counts how the atoms share the space.", "Our own script averages the atoms' charges, and gives any maximum of the density on a bond between two like atoms of a non-metal or metalloid to those atoms.", "Electrons between the atoms, as in an electride, count as an atom's unless the density has a maximum there.", "The values leave out spin–orbit coupling."], "structure": {"cell": {"a": 9.164, "b": 2.912, "c": 6.987, "beta": 112.37}, "sites": [["Ir", "2a", 0, 0, 0], ["Ag", "2c", 0, 0, 0.5], ["Zn", "4i", 0.332, 0, 0.6803], ["Zn", "4i", 0.335, 0, 0.1548]], "relaxed_in": "r²SCAN", "starting_structure": "a calculated one from the Alexandria database"}, "values": {"mean_charges_e": {"Ir": -0.96, "Ag": -0.32, "Zn": 0.32}, "mean_basin_volumes_Å3": {"Ir": 19.4, "Ag": 17.6, "Zn": 12.3}}, "ground_state": {"method": "r²SCAN", "program": "our DFT code", "energy_above_hull_meV_per_atom": 83, "magnetic_order": "none"}, "run_times": {"this_property": ["Our DFT code, r²SCAN single point with Bader charges (6 atoms, 972 k-points): 32 s on 4 vCPUs (AMD EPYC)."]}}